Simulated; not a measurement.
{"formula": "Cs2PuI2Cl4", "space_group": "C2/m", "property": "Bader charges", "method": {"name": "r²SCAN+U (U = 1 eV on Pu), with Bader's analysis of the density", "program": "our DFT code", "known_error": "In our tests on over 100 crystals, our DFT code's and VASP's mean charges of an element differed by 0.01 e in the median, and by about 0.3 e at most, in perchlorates, where our DFT code's match a calculation with all the electrons."}, "notes": ["A Bader charge is not an oxidation state: in a salt it's usually smaller, and in an alloy it also counts how the atoms share the space.", "Our own script averages the atoms' charges, and gives any maximum of the density on a bond between two like atoms of a non-metal or metalloid to those atoms.", "The values leave out spin–orbit coupling.", "The remaining notes are on the crystal's structure and ground state.", "An order of f orbitals can distort a crystal far more here than it really does.", "r²SCAN+U can choose the wrong magnetic order, or give one to a crystal that really has none."], "caution": "The crystal's structure or ground state is in some doubt; see the notes after the results.", "structure": {"cell": {"a": 13.49, "b": 7.991, "c": 8.072, "beta": 125.03}, "sites": [["Cs", "4i", 0.2449, 0, 0.718], ["Pu", "2a", 0, 0, 0], ["I", "4i", 0.2717, 0, 0.2338], ["Cl", "8j", 0.0221, 0.2261, 0.2512]], "relaxed_in": "r²SCAN+U (U = 1 eV on Pu)", "starting_structure": "a calculated one from the Alexandria database"}, "values": {"mean_charges_e": {"Cs": 0.88, "Pu": 2.14, "I": -0.57, "Cl": -0.69}, "mean_basin_volumes_Å3": {"Cs": 41.2, "Pu": 18.8, "I": 52.9, "Cl": 36.5}}, "ground_state": {"method": "r²SCAN+U", "program": "our DFT code", "energy_above_hull_meV_per_atom": 40, "magnetic_order": "antiferromagnetic"}, "notes_on_the_results": {"notes": ["The remaining notes are on the crystal's structure and ground state.", "The crystal's relaxation began in space group I4/mmm with 9 atoms in the primitive cell, and didn't keep that symmetry.", "The ground state's moments on plutonium are the spins alone, without the orbital moments that spin–orbit coupling brings. The real moments on plutonium, and their order, may be quite different, or they may vanish."]}, "run_times": {"this_property": ["Our DFT code, r²SCAN+U single point with Bader charges (18 atoms, 64 k-points, spin-polarised): 31 s on 16 vCPUs (AMD EPYC)."]}}